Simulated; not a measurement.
{"formula": "HfCu", "space_group": "P4mm", "property": "orbital make-up of the electronic states", "method": {"name": "r²SCAN, with Löwdin's projections of the states", "program": "our DFT code", "known_error": "In our tests on 61 crystals, our DFT code and VASP agreed within 0.05 eV on a centre and 1 point on a share nine times in ten, but another choice of orbitals often changes a share by 10 to 60% of itself, and typically moves a centre by 0.1 eV, or by 0.3 for an early metal's d and 0.7 for a metal's p."}, "notes": ["Our DFT code projects the states on free atoms' orbitals, made orthogonal by Löwdin's method, and our own script averages over energy, so counts and shares are approximate.", "A shell's centre is the mean energy of the middle 80% of its filled states, over all its element's atoms, and its marks are the means around their 10% and 90% points. Its count includes its share of the bonds, so a formally empty shell has one too.", "Energies are from the Fermi level, and states are counted down to −12 eV, or −17 for Hf 5d. A shell may have gaps between its marks, so its centre is a mean and needn't be a level. Weight in a distant band can pull a mark far out, and the centre too.", "Densities of states are of both spins, and are converged to about 5%, except beside narrow peaks and in dips. Those at the Fermi level are averaged over about 0.1 eV, so beside a steep edge they take in its tail.", "The rest of the states lies in shells that aren't named, such as most elements' outer s, or in no orbital, as between the atoms. Most metals' empty p shells aren't projected on, so their neighbours' counts and shares take in part of that weight.", "These states are calculated without spin–orbit coupling, which would split Hf 5d."], "caution": "The crystal's structure or ground state is in some doubt; see the notes after the results.", "structure": {"cell": {"a": 3.224, "c": 9.661}, "sites": [["Hf", "1a", 0, 0, 0], ["Hf", "1a", 0, 0, 0.3422], ["Hf", "1b", 0.5, 0.5, 0.5536], ["Cu", "1a", 0, 0, 0.7169], ["Cu", "1b", 0.5, 0.5, 0.1623], ["Cu", "1b", 0.5, 0.5, 0.8423]], "relaxed_in": "r²SCAN", "starting_structure": "a calculated one from the Alexandria database"}, "values": {"filled_shells": {"Hf 5d": {"electrons_per_atom": 3.2, "centre_eV": -2.06, "lower_mark_eV": -4.7, "upper_mark_eV": -0.4}, "Cu 3d": {"electrons_per_atom": 9.7, "centre_eV": -3.55, "lower_mark_eV": -4.5, "upper_mark_eV": -2.6}}, "states_at_the_fermi_level_per_eV_per_atom": 0.58, "mean_states_per_eV_per_atom_in_ranges_from_the_fermi_level": {"−1.5 to 0 eV": 0.69, "−0.3 to 0 eV": 0.57, "0 to 0.3 eV": 0.59, "0 to 1.5 eV": 0.53}, "shares_at_the_fermi_level_percent": {"Hf 5d": 65, "Cu 3d": 7, "the rest": 27}, "states_at_the_fermi_level_per_eV_per_atom_of_its_element": {"Hf 5d": 0.76, "Cu 3d": 0.085}}, "ground_state": {"method": "r²SCAN", "program": "our DFT code", "energy_above_hull_meV_per_atom": 44, "magnetic_order": "antiferromagnetic", "kind_of_order_is_decided_in_this_method": false}, "notes_on_the_results": {"notes": ["Within 1.5 eV of the Fermi level the density of states, per eV and atom and averaged over about 0.1 eV, is highest (1.06) at the upper end of that range. Within 1.5 eV of the Fermi level it is lowest (0.37) at +0.55 eV.", "The remaining notes are on the crystal's structure and ground state.", "Another structure of this formula, one built by analogy with a form of HfAu, in space group P4/nmm, lies 20 meV per atom below the crystal.", "The magnetic order is undecided, since the lowest states are too close to rank with confidence. DFT often gives a metal weak moments that the real one lacks, so this one's may not be real."]}, "run_times": {"this_property": ["Our DFT code, r²SCAN single point with density of states (12 atoms, 363 k-points, 1,600-point k-mesh for the density of states, spin-polarised): 2.4 min on 16 vCPUs (Intel Xeon)."]}}